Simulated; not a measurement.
{"title": "Cl₂ breaking its Cl–Cl bond, on bare Si(100), with buckled dimers (p(2×2))", "sort": "an etchant's dissociation", "process": "chemical etching, by neutral molecules or atoms in a vacuum, with no ions, light or solvent", "equation": "the surface + Cl₂(g) → 2 Cl (each on 1 Si)", "notation": "A star marks an atom that is bound to the rest of the solid, a dot a dangling bond, and (g) one molecule or atom in the gas.", "surface": "bare Si(100), with buckled dimers (p(2×2)).", "molecules": ["Cl₂, chlorine"], "series": [{"series": "A molecule breaks one of its bonds on a bare surface (the surface: bare Si(100), with buckled dimers (p(2×2)))", "what_changes": "the etchant", "here": "Cl₂"}, {"series": "A molecule breaks one of its bonds on a bare surface (the etchant: Cl₂)", "what_changes": "the surface and its site", "here": "bare Si(100), with buckled dimers (p(2×2))"}], "method": {"slab": "The slab was cut from the bulk crystal, with 7 atomic layers and an H-capped back. The lowest 2 layers and their H are held. For this record DFT relaxed all but the 32 held atoms of the slab's 72 (Si₅₆H₁₆), in a periodic cell of 10.87 by 10.87 Å at 90° (1.18 nm²) that is 25 Å high.", "dft": "Plane-wave PAW DFT, with a cutoff of 510 eV (around which the plane waves fade out), a 2×2 mesh of k-points shifted from Γ by 0.5 and 0.5 of a step, Gaussian smearing of 0.01 eV and a dipole correction. Each gas is one molecule in a box, at the same cutoff. Structures were converged on r²SCAN+rVV10's own forces, to 0.03 eV/Å unless a doubt says otherwise, by our optimiser, in which a learned potential only chooses the next point. Each energy is then a single point with a search for lower electronic states, magnetic ones included. The values in HSE06-D3(BJ), rev-vdW-DF2 and RPBE are such single points on r²SCAN+rVV10's structures, and not those methods' own minima or saddles. RPBE has no dispersion term, so can put a state that dispersion binds, as it does a large adsorbed molecule, far too high.", "search": "Paths were searched with the potential PET-MAD (PET-MAD-S 1.6, learned from r²SCAN without spin), with D3(BJ) added. From 8 choices of reacting atoms it relaxed 80 poses with the bonds half made, tried to climb from 16 of them to saddles, and drove the bonds from 10 other starts, and found 10 paths, repeats included. The choices were of these sorts: with only Cl drawn to Si; with Cl drawn to Si and Cl to Si. One of the lowest paths was then tried in DFT. A lower path, or another reaction altogether, may exist. Any barrier between the gas and the path's start wasn't searched for in DFT. Beside those counts, a second search from 40 new starts, with another learned potential, offered DFT no further path. The lowest product was sought from poses of the whole gas, and then by 439 relaxations in another learned potential, with the fragments set down at random sites or as in like cases' products. DFT relaxed 4 of the forms that those searches gave. The times that are listed leave out those searches' runs on the potentials.", "zero_point_terms": "They are harmonic, from the vibrations of 9 atoms at and around the reacting bonds, with all the others held."}, "known_errors": ["This sort of step hasn't been checked against measurements. Where 17 saddles from the same search were set against experiments, mostly for small molecules on silicon and metals, r²SCAN+rVV10's energy from the gas was off by 0.38 eV on average (70% of their mean size), and too low in 16.", "In a random 44 steps with a whole barrier, a harder search from another seed moved that by a mean 0.04 eV (3%), and lowered no highest saddle by over 0.05 eV, but in two it found only a barrier 0.3 or 0.5 eV (5 or 48%) higher. Of eight with a partial or stray path, it lowered one by 1.05 eV (75% of those barriers' mean). Of 11 with no barrier, it gave a saddle in one. ", "Energies are electronic ones, extrapolated to no smearing, with no zero-point, thermal or entropy terms and no spin–orbit coupling. They hold for this slab and coverage, and the slab's size wasn't varied for this case."], "doubts": ["The p(2×2) buckling stands in for the real face's closely related c(4×2).", "Some of these results are doubtful; see the notes after them."], "reacting_bonds": {"mechanism_searched": "One Cl–Cl bond parts. The halves were drawn towards open atoms of the surface, but are free to end anywhere, or to part further.", "site_and_mechanism": "with Cl drawn to Si and Cl to Si", "bonds_to_break": ["Cl73–Cl74"], "pairs_that_the_search_drew_together": ["Si49–Cl73", "Si52–Cl74"]}, "outcome": "No barrier was found along this path. DFT followed it downhill to the reacted state. It starts 0.13 eV below the reactants apart, with the gas's nearest atom 3.8 Å from one of the surface's. The lowest product found is another form of 2 Cl (each on 1 Si).", "values": [{"quantity": "barrier from the path's start to its end", "definition": "No saddle was found, in r²SCAN+rVV10. The other methods didn't test that.", "eV": {"r²SCAN+rVV10": 0.0}}, {"quantity": "reaction energy", "definition": "The energy of the path's end less that of the reactants apart. It's negative where the step releases energy. The product is the minimum in which this path ends, and may not be the lowest.", "eV": {"r²SCAN+rVV10": -5.37, "HSE06-D3(BJ)": -5.26, "rev-vdW-DF2": -4.94, "RPBE": -4.48}, "agreement": "The slab's 3 methods with dispersion agree on the sign, and span 0.43 eV, or 8% of r²SCAN+rVV10's value. RPBE, without dispersion, has the same sign as r²SCAN+rVV10.", "zero_point_term_to_add_eV": {"r²SCAN+rVV10": 0.06}}, {"quantity": "reaction energy to the lowest product found", "definition": "The energy of the same bond's splitting, to the lowest product of a separate search over sites and conformers, which a learned potential proposed and DFT relaxed. No path to that product was calculated. This case's series take this value. In it Cl73 is bonded to Si50; Cl74 is bonded to Si53.", "eV": {"r²SCAN+rVV10": -5.67, "HSE06-D3(BJ)": -5.59, "rev-vdW-DF2": -5.21, "RPBE": -4.76}, "agreement": "The slab's 3 methods with dispersion agree on the sign, and span 0.46 eV, or 8% of r²SCAN+rVV10's value. RPBE, without dispersion, has the same sign as r²SCAN+rVV10."}], "notes": ["HSE06-D3(BJ)'s values are less sure, since the program warned of the surface before the step and the path's end (dispersion reference change)."], "states": {"about": "All of these are r²SCAN+rVV10's, unless a key names another method. An atom's number is its place in the cell, and a bonded neighbour is any atom within about 1.3 times the sum of the covalent radii, which at a saddle can be a mere contact. Energies count from the surface before the step, with any arriving gas far away. Bader's charges are left out where their basins were doubtful, and on a slab with covalent bonds between like atoms, where their signs can mislead. Löwdin's are on another scale, and are too positive by the electrons that their orbitals miss, as their mean shows. A slab's gap and edges are those of the whole thin slab at its k-points, surface states and underside included, so they aren't the material's own. Those points omit Γ, so they can overstate even the slab's gap, and serve only to compare states. Where a molecule has no bound empty level, its LUMO is a state of its box. The dipole is the whole cell's, and is positive where its positive end is on top.", "in_order": [{"state": "the surface before the step", "is": "a minimum", "bonded_neighbours_Å": {"Si49": "Si41 2.33, Si48 2.33, Si52 2.34", "Si52": "Si49 2.34, Si43 2.39, Si44 2.39"}, "loewdin_charges_e": {"Si49": 0.24, "Si52": -0.12, "mean of all atoms": 0.04}, "gap_eV": {"r²SCAN+rVV10": 0.45, "HSE06-D3(BJ)": 0.81}, "band_edges_from_the_vacuum_eV": {"r²SCAN+rVV10": {"highest_filled": -5.35, "lowest_empty": -4.9}, "HSE06-D3(BJ)": {"highest_filled": -5.51, "lowest_empty": -4.7}}, "dipole_e_Å": -0.23}, {"state": "the arriving gas", "is": "a molecule of Cl₂", "lengths_Å": {"Cl73–Cl74": 1.99}, "bonded_neighbours_Å": {"Cl73": "Cl74 1.99", "Cl74": "Cl73 1.99"}, "loewdin_charges_e": {"Cl73": 0.05, "Cl74": 0.05, "mean of all atoms": 0.05}, "homo_lumo_gap_eV": {"r²SCAN+rVV10": 3.47, "HSE06-D3(BJ)": 4.75}}, {"state": "the path's start", "is": "no minimum, but the point from which DFT's free relaxation began, as the potential's search placed it", "energy_eV": -0.13, "lengths_Å": {"Cl73–Cl74": 1.99, "Si49–Cl73": 3.83, "Si52–Cl74": 3.8}}, {"state": "the path's end", "is": "a minimum", "energy_eV": -5.37, "lengths_Å": {"Cl73–Cl74": 3.97, "Si49–Cl73": 2.08, "Si52–Cl74": 5.21}, "bonded_neighbours_Å": {"Si49": "Cl73 2.08, Si48 2.36, Si41 2.36, Si52 2.44", "Si52": "Si43 2.37, Si44 2.38, Si49 2.44", "Cl73": "Si49 2.08", "Cl74": "Si56 2.07"}, "loewdin_charges_e": {"Si49": 0.38, "Si52": -0.11, "Cl73": -0.24, "Cl74": -0.21, "mean of all atoms": 0.04}, "gap_eV": {"r²SCAN+rVV10": 0.42, "HSE06-D3(BJ)": 0.71}, "dipole_e_Å": -0.4, "other_bonds_since_the_reactants": "Si56–Cl74 formed"}]}, "structures": {"about": "Positions in Å of the reacting groups and the atoms that hold them, with the vacuum along +z. The minima and saddles are r²SCAN+rVV10's. The slab is periodic in its plane, so two bonded atoms may be printed a cell apart.", "the path's start": "Si41 4.23 6.79 13.77; Si43 4.08 1.50 13.75; Si44 6.66 4.07 13.75; Si48 1.37 3.92 13.77; Si49 3.43 4.72 14.51; Si52 5.01 3.14 15.20; Si56 0.45 2.27 15.22; Cl73 3.57 4.91 18.34; Cl74 4.45 3.24 18.95", "the path's end": "Si41 4.20 6.73 13.76; Si43 4.16 1.51 13.79; Si44 6.64 4.09 13.76; Si48 1.44 4.06 13.74; Si49 3.27 4.92 14.95; Si52 4.99 3.20 15.22; Si56 0.51 2.23 14.88; Cl73 2.62 5.57 16.82; Cl74 0.10 2.51 16.88"}, "notes_on_the_results": {"doubts": ["The program warned of the lowest product in HSE06-D3(BJ) (dispersion reference change)."]}, "run_times": ["search for the step's paths with the learned potential PET-MAD and D3(BJ) (74 atoms): 252 s on 16 vCPUs (AMD EPYC).", "starts for a second search with the learned potential PET-MAD and D3(BJ) (74 atoms): 120 s on 8 vCPUs (Intel Xeon).", "searches for saddles and their ends with a learned potential, and not DFT (74 atoms): 57 s on one shared H100.", "r²SCAN+rVV10 relaxation, with the learned potential PET-MAD choosing the steps, 6 runs (72 to 74 atoms): 41 to 316 s each on 16 vCPUs (AMD EPYC, AMD EPYC 9755, Intel Xeon 6975P-C).", "r²SCAN+rVV10 single point, with a search for lower electronic states, 8 runs (72 to 74 atoms): 57 to 284 s each on 16 vCPUs (AMD EPYC, AMD EPYC 9755, Intel Xeon Platinum 8488C).", "r²SCAN+rVV10 relaxation of a molecule in the DFT code, with the learned potential PET-MAD choosing the steps (2 atoms): 10 s on 8 vCPUs (AMD EPYC).", "r²SCAN+rVV10 single point of a molecule in the DFT code, with a search for lower electronic states (2 atoms): 13 s on 8 vCPUs (AMD EPYC).", "r²SCAN+rVV10 search for saddles and their ends in the DFT code, with the learned potential PET-MAD choosing the steps (74 atoms): 159 s on 16 vCPUs (AMD EPYC).", "rev-vdW-DF2 single point, with a search for lower electronic states, 3 runs (72 to 74 atoms): 82 to 155 s each on 16 vCPUs (Intel Xeon, Intel Xeon 6975P-C).", "RPBE single point, with a search for lower electronic states, 3 runs (72 to 74 atoms): 50 to 90 s each on 16 vCPUs (AMD EPYC 9755, Intel Xeon).", "HSE06-D3(BJ) single point, with a search for lower electronic states (74 atoms): 13 s on one H100.", "rev-vdW-DF2 single point of a molecule in the DFT code, with a search for lower electronic states (2 atoms): 9 s on 8 vCPUs (AMD EPYC).", "RPBE single point of a molecule in the DFT code, with a search for lower electronic states (2 atoms): 5 s on 8 vCPUs (AMD EPYC).", "HSE06-D3(BJ) single point of a molecule in the DFT code, with a search for lower electronic states (2 atoms): 9 s on 8 vCPUs (AMD EPYC).", "HSE06-D3(BJ) single point, with a search for lower electronic states, 2 runs (72 to 74 atoms): 11 to 15 s each on one H200.", "r²SCAN+rVV10 force constants by finite differences in the DFT code, 2 runs (72 to 74 atoms): 416 to 528 s each on 16 vCPUs (AMD EPYC 9755).", "r²SCAN+rVV10 force constants by finite differences in the DFT code (2 atoms): 23 s on 8 vCPUs (AMD EPYC)."]}